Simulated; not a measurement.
{"formula": "K2SrNb6F18", "space_group": "R-3", "property": "electric field gradients and quadrupole couplings", "method": {"name": "r²SCAN", "program": "dft", "known_error": "In our tests on 74 crystals, 83 quadrupole couplings of various elements lay typically 10% from the measured ones, and within 25% four times in five, though small ones can be far off."}, "notes": ["The gradients are for atoms at rest. Vzz is the tensor's principal value of largest size. A coupling is the size of eQVzz/h, for the isotope's tabulated quadrupole moment Q (Stone, IAEA, INDC(NDS)-0833, 2021). A site's number counts its element's sites in the structure's order.", "The remaining notes are on the crystal's structure and ground state.", "The gap of a halide in r²SCAN is typically 25 to 35% too narrow, by our tests."], "structure": {"cell": {"a": 7.886, "c": 22.657}, "sites": [["K", "6c", 0, 0, 0.2781], ["Sr", "3a", 0, 0, 0], ["Nb", "18f", 0.0397, 0.2186, 0.5494], ["F", "18f", 0.0414, 0.2313, 0.392], ["F", "18f", 0.0459, 0.2711, 0.9383], ["F", "18f", 0.062, 0.2397, 0.1684]], "relaxed_in": "r²SCAN", "starting_structure": "a guess, made by putting other elements into another crystal's structure, and relaxing or resizing it with learned potentials"}, "values": {"sites": {"K": {"Vzz_1e21_V_per_m2": 1.09, "asymmetry": 0.0, "isotope": "39K", "quadrupole_coupling_size_MHz": 1.58, "highest_NQR_line_MHz": 0.792}, "Sr": {"Vzz_1e21_V_per_m2": -0.091, "asymmetry": 0.0, "isotope": "87Sr", "quadrupole_coupling_size_MHz": 0.673, "highest_NQR_line_MHz": 0.112}, "Nb": {"Vzz_1e21_V_per_m2": -17.4, "asymmetry": 0.07, "Vzz_axis": "towards a neighbouring F", "isotope": "93Nb", "quadrupole_coupling_size_MHz": 135, "highest_NQR_line_MHz": 22.5}, "F1": {"Vzz_1e21_V_per_m2": -4.91, "asymmetry": 0.23}, "F2": {"Vzz_1e21_V_per_m2": 4.92, "asymmetry": 0.42}, "F3": {"Vzz_1e21_V_per_m2": -5.63, "asymmetry": 0.16}}}, "ground_state": {"method": "r²SCAN", "program": "dft", "energy_above_hull_meV_per_atom": 0, "magnetic_order": "none"}, "notes_on_the_results": {"notes": ["Among the atoms of Nb, Vzz lies along 3 different directions.", "By Löwdin's projections, Nb's d orbitals hold 3.52 electrons, and dxy + dx²−y² − (dxz + dyz)/2 − dz² is −0.52, with z along the axis of Vzz. These counts move charge from anions to cations, so they compare only between sites with like neighbours, and to about 0.03 electron. A positive imbalance makes Vzz more positive, but uneven p orbitals, which aren't counted, often outweigh it."]}, "run_times": {"this_property": ["r²SCAN single point with electric field gradients (27 atoms, 100 k-points): 5 s on 16 vCPUs (AMD EPYC).", "r²SCAN single point (27 atoms, 100 k-points): 15 s on 16 vCPUs (Intel Xeon).", "Together these used 5.3 vCPU-minutes."]}}